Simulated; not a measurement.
{"material": "amorphous Al₆₀Hf₂₈Si₁₂ oxynitride with 44% N", "nominal_atomic_percent": {"Al": 25.07, "Hf": 11.7, "N": 25.62, "O": 32.6, "Si": 5.01}, "how_its_cells_were_made": "The learned potential PET-MAD-S 1.6 cooled 6 melts of about 100 atoms (starting temperature 3900 to 4400 K) at 85 to 97 K/ps, with its pressure corrected to DFT's, to 45% of their starting temperature, and then to 300 K in a few ps. VASP, in r²SCAN+rVV10 without spin, then relaxed each glass's atoms and volume at 0 K. Springs kept the hot anions from pairing. So fast a quench leaves more disorder than a real glass has, and the composition may really crystallise or unmix.", "cell": "Number 5 of 6. One cell's values scatter about the glass's.", "atoms_in_the_cell": {"Al": 25, "Hf": 11, "N": 25, "O": 32, "Si": 5}, "structure": {"method": "A learned potential's quench, last relaxed in r²SCAN+rVV10 by our DFT code.", "cubic_cell_side_angstrom": 10.581, "positions_angstrom": {"Al": [[1.51, 6.7, 6.82], [2.39, 3.73, 6.71], [9.37, 8.2, 6.83], [9.35, 4.45, 10.27], [7.36, 9.49, 0.59], [9.96, 9.67, 1.83], [4.51, 3.7, 10.28], [5.27, 0.15, 6.94], [7.89, 1.89, 0.29], [1.7, 5.24, 9.36], [3.22, 1.65, 1.46], [10.04, 3.47, 7.39], [4.77, 10.51, 3.7], [2.59, 0.96, 5.86], [7.45, 6.55, 9.26], [5.28, 5.35, 2.16], [3.02, 6.57, 0.59], [8.94, 1.79, 3.17], [7.93, 9.65, 3.89], [1.8, 10.18, 3.25], [4.43, 5.61, 7.97], [5.24, 0.99, 9.94], [8.94, 5.68, 5.59], [1.11, 9.67, 7.68], [4.9, 2.77, 5.17]], "Hf": [[7.09, 3.26, 7.89], [1.97, 9.31, 0.15], [3.15, 5.68, 4.05], [1.41, 3.06, 3.89], [5.23, 8.73, 9.3], [9.98, 0.65, 9.35], [0.44, 7.2, 4.14], [8.41, 6.79, 1.88], [6.41, 8.26, 5.95], [8.24, 0.31, 6.62], [10.3, 7.59, 9.58]], "N": [[1.14, 5.29, 3.49], [10.35, 6.78, 6.11], [0.57, 8.84, 2.95], [3.35, 9.45, 3.84], [8.22, 8.95, 2.16], [2.35, 7.25, 5.22], [3.25, 3.69, 5.02], [9.07, 1.93, 7.83], [9.83, 9.84, 7.73], [1.25, 6.69, 10.5], [2.06, 9.87, 6.23], [2.71, 2.06, 7.37], [3.62, 8.15, 10.33], [3.66, 1.99, 10.21], [8.38, 8.85, 5.45], [4.38, 0.11, 8.54], [6.7, 9.58, 7.42], [4.77, 1.15, 2.34], [5.36, 3.71, 1.34], [9.9, 3.23, 3.65], [3.68, 6.2, 2.21], [9.17, 6.05, 3.7], [2.53, 5.37, 7.67], [10.44, 9.28, 0.05], [1.6, 0.18, 9.19]], "O": [[7.02, 8.09, 10.18], [1.68, 1.1, 4.32], [6.1, 2.8, 3.93], [7.78, 4.69, 9.3], [7.47, 2.0, 1.99], [5.71, 6.76, 8.58], [6.66, 6.28, 1.72], [4.77, 6.21, 6.26], [9.38, 2.64, 10.44], [4.48, 8.93, 6.26], [7.23, 6.27, 5.67], [5.95, 3.92, 6.18], [5.79, 10.15, 0.2], [5.16, 4.1, 8.62], [9.92, 0.76, 2.19], [6.5, 1.53, 6.9], [3.28, 5.0, 10.22], [8.63, 4.32, 6.69], [6.57, 2.14, 9.72], [9.59, 4.87, 1.46], [8.34, 0.73, 4.5], [8.9, 6.45, 10.49], [5.37, 5.35, 3.97], [2.21, 2.85, 2.16], [2.26, 0.12, 1.55], [0.72, 3.59, 6.2], [1.18, 7.94, 8.08], [4.44, 0.99, 5.42], [8.65, 7.25, 8.13], [8.3, 0.23, 10.43], [0.09, 4.45, 8.96], [6.17, 9.54, 4.24]], "Si": [[3.07, 8.83, 5.36], [10.09, 4.75, 3.01], [5.85, 2.46, 2.38], [2.99, 1.17, 8.78], [5.89, 5.37, 5.47]]}}, "density": {"method": "The volume that VASP's r²SCAN+rVV10 gave after the learned potential's quench.", "known_error": "It was 4% from the measured density (root mean square) in 45 oxide glasses and dense films.", "g_per_cm3": 5.1}, "thermal_conductivity": {"method": "Calculated by the harmonic theory of Allen and Feldman, in r²SCAN+rVV10 without spin, by our plane-wave PAW DFT code. That relaxed the cell's atoms again at its volume, to 0.003 eV/Å, and found its force constants by perturbation theory, at 500 eV and Γ. They were interpolated to 4×4×4 wavevectors, with the long-ranged forces of the Born charges. A mode's diffusivity sums its couplings to the others by the heat flux, and we gave that sum's delta function a Gaussian's standard deviation of 1.5 meV, which is four spacings of the lower half of the modes. The modes have Bose–Einstein statistics, and the structure is frozen at every temperature. Anharmonicity, the long free paths of sound waves, any electrons' heat and a film's interfaces are left out.", "known_error": "It usually reads low, and it failed its check on films. For about 55 bulk oxide glasses at room temperature, it gave a median 0.8 of the measured value, and 0.65 to 1.1 for eight in ten. About a quarter of those were measured as diffusivities, which we multiplied by our own heat capacities. For 19 oxide and nitride films the median was 0.8 too, but that range was 0.5 to 1.6, and it predicted the changes between one laboratory's films no better than assuming none. In–Zn and In–Ga–Zn oxides read 0.45 to 0.75, and no oxide of Hf or Zr could be checked. Other temperatures are nearly unchecked, and the cold values can be much lower still, as Si₃N₄'s was at 100 K.", "at_300_k_w_per_m_k": 0.904, "along_x_y_and_z_at_300_k_w_per_m_k": [0.922, 0.868, 0.923], "by_temperature_w_per_m_k": {"100 K": 0.354, "150 K": 0.548, "200 K": 0.702, "250 K": 0.818, "300 K": 0.904, "400 K": 1.02, "500 K": 1.08, "600 K": 1.12}}, "dielectric_response": {"method": "Perturbation theory in r²SCAN+rVV10 by our DFT code, on a shifted 2×2×2 mesh, with the ions' part from the harmonic modes at Γ. One soft mode can dominate that part in a cell.", "known_error": "These weren't themselves checked against measurements. In 356 oxide cells both constants were a median 2% above those of a method in VASP, whose static constant erred by about 25% against measured oxides. That one was 1.6 to 1.8 times too high for five of nine films with much La or Zr, and only 0.4 to 0.6 of the four highest measured constants, those of Nb₂O₅, SrTa₂O₆, LaLuO₃ and a bismuth borate.", "electronic_dielectric_constant": 3.96, "static_dielectric_constant": 11.9, "mean_born_charges_e": {"Al": 2.79, "Hf": 4.25, "N": -2.54, "O": -2.14, "Si": 3.12}}, "run_times": ["r²SCAN+rVV10 relaxation, perturbation theory with a field and Allen–Feldman sums in our DFT code (98 atoms): 453 s on 16 vCPUs (AMD EPYC)."]}